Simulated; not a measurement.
{"formula": "CoRu7", "space_group": "P-6m2", "property": "surface energy and work function", "of": {"face": "(1 0 -1 0)", "terminations": ["CoRu, with 2 Ru at 0.75 Å beneath it as cut", "2 Ru, with 2 Ru at 0.80 Å and 2 Ru at 2.37 Å beneath it as cut"]}, "method": {"name": "r²SCAN on a slab", "program": "dft", "known_error": "In our r²SCAN tests on four faces of Fe and Ni, work functions were 0.25 to 1.0 eV too low, and Fe's mean surface energy matched measurement; other magnets' are untested."}, "notes": ["Those differ slightly, which adds to the error of any difference between the runs, and can by itself fail a check.", "The slab was started in the crystal's magnetic order, and no other was tried at the face.", "The surface stress is rough: in our test on one face of a metal, it went from 0.8 to 1.9 N/m with the mesh and the thickness.", "The moments are sizes, for each element's outermost atoms, however deep those lie. Each is within a sphere whose radius is about 0.4 of its atom's shortest bond, so a change in that bond at the face changes the value by that alone.", "The cut breaks 35.3 Ru–Ru (2.61 to 2.69 Å) and 17.6 Co–Ru (2.59 to 2.68 Å) bonds per nm², for the two new faces together.", "The slab's two sides differ, so its energy and stress are their means, and any pair of numbers is in the order of the terminations.", "The slab is bare and stoichiometric. A learned potential (PET-OMat) chose its cut and starting positions, from which r²SCAN relaxed it, with its middle held. A reconstruction may have been missed, and no other thickness was tried.", "The remaining notes are on the crystal's structure and ground state.", "r²SCAN puts the magnetic metals Cr, Fe and Co too low in energy beside many of their compounds, so one that has been made can seem unstable, most of all where that element is among its competing phases.", "r²SCAN can give a metal moments that are too large, or that the real one lacks, and can choose the wrong order."], "caution": "The crystal's structure or ground state is in some doubt; see the notes after the results.", "values": {"mean_surface_energy_J_per_m2": 2.96, "work_function_eV": [4.87, 4.72], "mean_tensile_surface_stress_averaged_over_directions_N_per_m": 2.1, "outer_atoms_move_out_from_slab_middle_A": [{"Co": -0.16, "Ru": -0.1}, {"Ru": -0.1}], "moment_within_spheres_of_topmost_atoms_μB": [{"Co": 1.97}, {"Co": 1.51}], "their_moment_within_spheres_in_the_crystal_μB": [{"Co": 1.44}, {"Co": 1.44}]}, "structure": {"cell": {"a": 5.368, "c": 4.224}, "sites": [["Co", "1a", 0, 0, 0], ["Ru", "1d", "1/3", "2/3", 0.5], ["Ru", "3j", 0.5001, 0.4999, 0], ["Ru", "3k", 0.838, 0.162, 0.5]], "relaxed_in": "r²SCAN", "starting_structure": "an ordered model of a disordered alloy, made by putting other elements into a structure from the Materials Project or the Crystallography Open Database and relaxing it with the learned potential PET-OMat", "slab": {"atoms": 32, "thickness_A": 18.6, "surface_cell": {"a": 4.22, "b": 5.37, "gamma": 90.0}}}, "ground_state": {"method": "r²SCAN", "program": "dft", "energy_above_hull_meV_per_atom": 77, "magnetic_order": "antiferromagnetic"}, "notes_on_the_results": {"notes": ["Another cut of this face gives 2.93 J/m², as the mean of its two sides.", "The remaining notes are on the crystal's structure and ground state.", "A non-collinear magnetic order, of which none was calculated, is likely to be lower."]}, "run_times": {"this_property": ["The learned potential PET-OMat, first guess at the structure, which DFT may not use (16 atoms): 8 s on 4 vCPUs (AMD EPYC).", "The learned potential PET-OMat, screening and relaxations of candidate slabs, 3 runs (at most 96 atoms): from 37 s (1 face) to 1.9 min (10 faces) on 16 vCPUs (Intel Xeon), summing to 3.2 min.", "r²SCAN relaxation in a fixed cell, 3 runs (spin-polarised, cell with vacuum): from 94 s (32 atoms, 63 k-points, 4 steps) to 3.9 min (48 atoms, 28 k-points, 5 steps) on 16 vCPUs, summing to 9.2 min.", "r²SCAN single point, 2 runs (spin-polarised, cell with vacuum): 9.3 min (32 atoms, 143 k-points) and 33 min (48 atoms, 66 k-points) on 16 vCPUs (AMD EPYC).", "r²SCAN single point (64 atoms, 48 k-points, spin-polarised, cell with vacuum): 37 min on 32 vCPUs (AMD EPYC).", "r²SCAN single point, 5 runs (spin-polarised): from 54 s (16 atoms, 1,001 k-points) to 7.8 min (64 atoms, 48 k-points, cell with vacuum) on 16 vCPUs, summing to 15 min.", "r²SCAN relaxation in a fixed cell, 2 runs (64 atoms, 24 k-points, spin-polarised, cell with vacuum, 4 steps): 1.7 h each on 16 vCPUs (AMD EPYC).", "Together these used 93 vCPU-hours.", "These runs were for 5 cuts of its faces together."]}}